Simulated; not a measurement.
{"formula": "K3NaOs2O8", "space_group": "P-3m1", "property": "effective masses", "method": {"name": "r²SCAN without spin–orbit coupling or phonons, as the bare bands' conductivity masses, averaged over each edge's carriers at 300 K", "program": "The DFT code and BoltzTraP2 26.3.1"}, "notes": ["A carrier's mass is the harmonic mean over directions.", "The distance to the next band is the least at one k-point, among the states within 0.1 eV of the edge.", "The masses are averaged over magnetic domains.", "Spin–orbit coupling on its heavy atoms can change the masses markedly.", "The moments are held in their order, which a real crystal may have lost at 300 K. Another order, even of nearly the same energy, can halve or double a heavy mass.", "The remaining notes are on the crystal's structure and ground state.", "With spin–orbit coupling a gap in r²SCAN is usually too narrow, so it needn't be nearer the real one than the gap without.", "The magnetic orders were compared without spin–orbit coupling, which is strong on Os, and can change which is lowest.", "r²SCAN can choose the wrong magnetic order, or give one to a crystal that really has none."], "caution": "Some of these results are doubtful; see the notes after them.", "values": {"electron_mass_mₑ": 12, "electron_masses_by_direction_mₑ": {"in the ab plane": 9.0, "along c": 35}, "electron_density_of_states_mass_mₑ": 12, "effective_density_of_conduction_states_at_300_K_per_cm3": 1e+21, "distance_to_the_next_conduction_band_of_its_spin_eV": 0.0, "hole_mass_mₑ": 13, "hole_masses_by_direction_mₑ": {"in the ab plane": 9.5, "along c": 41}, "hole_density_of_states_mass_mₑ": 12, "effective_density_of_valence_states_at_300_K_per_cm3": 1e+21, "distance_to_the_next_valence_band_of_its_spin_eV": 0.0}, "structure": {"cell": {"a": 5.94, "c": 7.673}, "sites": [["K", "1a", 0, 0, 0], ["K", "2d", "1/3", "2/3", 0.3568], ["Na", "1b", 0, 0, 0.5], ["Os", "2d", "1/3", "2/3", 0.7953], ["O", "2d", "1/3", "2/3", 0.0256], ["O", "6i", 0.1744, 0.8256, 0.6973]], "relaxed_in": "r²SCAN", "starting_structure": "a calculated one, made by putting other elements into a structure from the Materials Project or the Crystallography Open Database and relaxing it with the learned potential PET-OMat"}, "ground_state": {"method": "r²SCAN", "program": "dft", "energy_above_hull_meV_per_atom": 62, "magnetic_order": "antiferromagnetic"}, "notes_on_the_results": {"notes": ["The gap of these bands, 1.25 eV, is well under HSE06's, 2.45, so their edges may be other states than the real ones, or have other shapes.", "The magnetic cell is twice as large as the crystal's primitive cell. That folds the bands, so the next band can be the same one, brought from another wavevector.", "The remaining notes are on the crystal's structure and ground state.", "Without a U, the gap in r²SCAN of a compound with moments on an open d shell can be several times too narrow."], "on_the_method": {"known_error": "We have no test on magnets or on bands as narrow as its electrons' and holes', whose masses depend strongly on the functional, and whose real carriers often hop as small polarons."}}, "run_times": {"this_property": ["r²SCAN single point with band energies, 5 runs (28 atoms, 144 k-points, spin-polarised): from 26 s (bands at 2 k-points) to 3.8 min (bands at 320 k-points) on 16 vCPUs (Intel Xeon), summing to 10 min.", "BoltzTraP2, band interpolation and Boltzmann transport (28 atoms, 16 bands, 277 irreducible k-points): 5 s on 4 vCPUs (AMD EPYC).", "Together these used 2.8 vCPU-hours."]}}